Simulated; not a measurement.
{"formula": "Ba6NiAu2", "space_group": "Pnnm", "property": "Bader charges", "method": {"name": "r²SCAN, with Bader's analysis of the density", "program": "our DFT code", "known_error": "In our tests on over 100 crystals, our DFT code's and VASP's mean charges of an element differed by 0.01 e in the median, and by about 0.3 e at most, in perchlorates, where our DFT code's match a calculation with all the electrons."}, "notes": ["A Bader charge is not an oxidation state: in a salt it's usually smaller, and in an alloy it also counts how the atoms share the space.", "Our own script averages the atoms' charges, and gives any maximum of the density on a bond between two like atoms of a non-metal or metalloid to those atoms.", "Electrons between the atoms, as in an electride, count as an atom's unless the density has a maximum there.", "The values leave out spin–orbit coupling."], "values": {"mean_charges_e": {"Ba": 0.85, "Ni": -1.67, "Au": -1.71}, "mean_basin_volumes_Å3": {"Ba": 45.9, "Ni": 41.5, "Au": 53.0}}, "structure": {"cell": {"a": 7.617, "b": 8.075, "c": 13.758}, "sites": [["Ba", "4g", 0.2219, 0.3226, 0], ["Ba", "8h", 0.234, 0.8399, 0.1599], ["Ni", "2a", 0, 0, 0], ["Au", "4f", 0, 0.5, 0.1767]], "relaxed_in": "r²SCAN", "starting_structure": "a calculated one from the Alexandria database"}, "ground_state": {"method": "r²SCAN", "program": "our DFT code", "energy_above_hull_meV_per_atom": 35, "magnetic_order": "none"}, "run_times": {"this_property": ["Our DFT code, r²SCAN single point with Bader charges (18 atoms, 120 k-points): 34 s on 16 vCPUs (AMD EPYC)."]}}